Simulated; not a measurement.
{"formula": "Rb2La2NpS6", "space_group": "C2/m", "property": "effective masses", "method": {"name": "r²SCAN+rVV10 without spin–orbit coupling or phonons, as the bare bands' conductivity masses, averaged over each edge's carriers at 300 K", "program": "The DFT code and BoltzTraP2 26.3.1"}, "notes": ["A carrier's mass is the harmonic mean over directions.", "The distance to the next band is the least at one k-point, among the states within 0.1 eV of the edge.", "A density-of-states mass is that of one band with both spins which would hold as many carriers.", "The moments are held in their order, which a real crystal may have lost at 300 K. Another order, even of nearly the same energy, can halve or double a heavy mass.", "Values are capped at 50 mₑ. A heavier mass is only rough, and the interpolation's noise can make it far too light.", "In reality an actinide's 5f bands are much changed by spin–orbit coupling and by correlation, which are left out, so the figures for any edge that is made of them are only a rough guide.", "Coordinates of k are in the reciprocal axes of the conventional cell.", "The remaining notes are on the crystal's structure and ground state.", "A partly filled 5f shell has several states in r²SCAN, and a calculation can end in one that is up to 0.1 eV per atom above the lowest, with another gap and another ranking of the magnetic orders.", "The ground state's moments on neptunium are the spins alone, without the orbital moments that spin–orbit coupling brings. The real moments on neptunium, and their order, may be quite different, or they may vanish.", "r²SCAN puts the filled 5f levels of neptunium too high and the empty ones too low, so the real gap may be much wider than r²SCAN's.", "With spin–orbit coupling a gap in r²SCAN+rVV10 is usually too narrow, so it needn't be nearer the real one than the gap without.", "r²SCAN+rVV10 can choose the wrong magnetic order, or give one to a crystal that really has none."], "caution": "Some of these results are doubtful; see the notes after them.", "values": {"electron_mass_mₑ": 5.1, "electron_masses_by_direction_mₑ": {"along b": 3.1, "along a": 3.9, "normal to the ab plane": "over 50"}, "electron_density_of_states_mass_mₑ": 5.6, "effective_density_of_conduction_states_at_300_K_per_cm3": 3.3e+20, "conduction_bottom_at": "zone-boundary point k = (0.5, 0.5, −0.5)", "distance_to_the_next_conduction_band_of_its_spin_eV": 0.01, "distance_to_the_conduction_bottom_of_the_other_spin_eV": 0.62, "hole_mass_mₑ": 6.2, "hole_masses_by_direction_mₑ": {"along b": 3.6, "along a": 5.3, "normal to the ab plane": "over 50"}, "hole_density_of_states_mass_mₑ": 7.2, "effective_density_of_valence_states_at_300_K_per_cm3": 4.9e+20, "valence_top_at": "near k = (0.27, 1, 0.27)", "distance_to_the_next_valence_band_of_its_spin_eV": 0.0, "distance_to_the_valence_top_of_the_other_spin_eV": 0.63}, "structure": {"cell": {"a": 7.305, "b": 12.526, "c": 8.063, "beta": 107.72}, "sites": [["Rb", "4g", 0, 0.1705, 0], ["La", "4h", 0, 0.3345, 0.5], ["Np", "2c", 0, 0, 0.5], ["S", "4i", 0.2459, 0, 0.3081], ["S", "8j", 0.2212, 0.1591, 0.6913]], "relaxed_in": "r²SCAN+rVV10", "starting_structure": "a calculated one from the Alexandria database"}, "ground_state": {"method": "r²SCAN+rVV10", "program": "dft", "energy_above_hull_meV_per_atom": 44, "magnetic_order": "ferromagnetic", "kind_of_order_is_decided_in_this_method": false}, "notes_on_the_results": {"notes": ["Electrons, whose edge lies at the zone-boundary point k = (0.5, 0.5, −0.5): 3.08 mₑ along b, 3.90 along a and 77 normal to the ab plane, with a harmonic mean of 5.05. Their density-of-states mass, that of one band with both spins which would hold as many carriers as all their valleys do, is 5.63 mₑ. At the edge's own wavevector, the next band of its spin lies 0.13 eV higher. Among the states within 0.1 eV of the edge, that vertical distance falls to about 0.01 eV. The other spin's edge lies about 0.62 eV higher.", "Holes, whose edge lies at a point near k = (0.27, 1, 0.27): 3.60 mₑ along b, 5.27 along a and 70 normal to the ab plane, with a harmonic mean of 6.23. Their density-of-states mass, that of one band with both spins which would hold as many carriers as all their valleys do, is 7.24 mₑ. At the edge's own wavevector, the next band of its spin lies 0.14 eV lower. Among the states within 0.1 eV of the edge, that vertical distance falls to zero. The other spin's edge lies about 0.63 eV lower.", "HSE06 puts the valence top at zone-boundary point k = (0.5, 0.5, −0.5), so the holes' masses may differ from these.", "The gap of these bands, 1.42 eV, is well under HSE06's, 2.81, so their edges may be other states than the real ones, or have other shapes.", "The remaining notes are on the crystal's structure and ground state.", "The magnetic order is undecided, since the lowest states are too close to rank with confidence. The spins lie 7.3 Å or more apart and hardly couple, so they would be paramagnetic at all but the lowest temperatures.", "The gap depends on the order: in r²SCAN+rVV10 and on the same k-points, another state, with opposed spins and no net moment, has a gap that is 0.08 eV wider."], "on_the_method": {"known_error": "We have no test on magnets or on bands as narrow as its electrons' and holes', whose masses depend strongly on the functional, and whose real carriers often hop as small polarons."}}, "run_times": {"this_property": ["r²SCAN+rVV10 single point with band energies, 6 runs (11 atoms, 144 k-points, spin-polarised): from 72 s (bands at 1 k-point) to 2.8 min (bands at 320 k-points) on 16 vCPUs, summing to 10 min.", "BoltzTraP2, band interpolation and Boltzmann transport (11 atoms, 7 bands, 455 irreducible k-points): 7 s on 4 vCPUs (AMD EPYC).", "Together these used 2.8 vCPU-hours."]}}